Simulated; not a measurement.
{"formula": "YPt2Zn3", "space_group": "P6/mmm", "property": "orbital make-up of the electronic states", "method": {"name": "r²SCAN, with Löwdin's projections of the states", "program": "our DFT code", "known_error": "In our tests on 61 crystals, our DFT code and VASP agreed within 0.05 eV on a centre and 1 point on a share nine times in ten, but another choice of orbitals often changes a share by 10 to 60% of itself, and typically moves a centre by 0.1 eV, or by 0.3 for an early metal's d and 0.7 for a metal's p."}, "notes": ["Our DFT code projects the states on free atoms' orbitals, made orthogonal by Löwdin's method, and our own script averages over energy, so counts and shares are approximate.", "A shell's centre is the mean energy of the middle 80% of its filled states, over all its element's atoms, and its marks are the means around their 10% and 90% points. Its count includes its share of the bonds, so a formally empty shell has one too.", "In our tests against measurement (in arXiv:1505.05245 and arXiv:2007.11150), r²SCAN put the d states of Zn and Cd 1.6 to 3.2 eV too high.", "Energies are from the Fermi level, and states are counted down to −12 eV, or −17 for Y 4d and Zn 3d. A shell may have gaps between its marks, so its centre is a mean and needn't be a level. Weight in a distant band can pull a mark far out, and the centre too.", "Densities of states are of both spins, and are converged to about 5%, except beside narrow peaks and in dips. Those at the Fermi level are averaged over about 0.1 eV, so beside a steep edge they take in its tail.", "The d shell of Y is wide enough to take in part of the neighbours' states, so its weight in the filled states and at the Fermi level can be too high.", "These states are calculated without spin–orbit coupling, which would split Pt 5d."], "caution": "Some of these results are doubtful; see the notes after them.", "structure": {"cell": {"a": 5.264, "c": 4.252}, "sites": [["Y", "1a", 0, 0, 0], ["Pt", "2c", "1/3", "2/3", 0], ["Zn", "3g", 0.5, 0, 0.5]], "relaxed_in": "r²SCAN", "starting_structure": "a calculated one from the Open Quantum Materials Database"}, "values": {"filled_shells": {"Y 4d": {"electrons_per_atom": 2.3, "centre_eV": -2.6, "lower_mark_eV": -6.5, "upper_mark_eV": -0.2}, "Pt 5d": {"electrons_per_atom": 9.2, "centre_eV": -3.43, "lower_mark_eV": -5.5, "upper_mark_eV": -1.8}, "Zn 3d": {"electrons_per_atom": 10.0, "centre_eV": -7.54, "lower_mark_eV": -8.1, "upper_mark_eV": -6.9}}, "states_at_the_fermi_level_per_eV_per_atom": 0.44, "mean_states_per_eV_per_atom_in_ranges_from_the_fermi_level": {"−1.5 to 0 eV": 0.37, "−0.3 to 0 eV": 0.44, "0 to 0.3 eV": 0.45, "0 to 1.5 eV": 0.38}, "shares_at_the_fermi_level_percent": {"Y 4d": 37, "Pt 5d": 13, "Zn 3d": 2, "the rest": 49}, "states_at_the_fermi_level_per_eV_per_atom_of_its_element": {"Y 4d": 0.97, "Pt 5d": 0.17, "Zn 3d": 0.013}}, "ground_state": {"method": "r²SCAN", "program": "our DFT code", "energy_above_hull_meV_per_atom": 0, "magnetic_order": "none"}, "notes_on_the_results": {"notes": ["Within 1.5 eV of the Fermi level the density of states, per eV and atom and averaged over about 0.1 eV, is highest (0.65) at the lower end of that range. Within 1.5 eV of the Fermi level it is lowest (0.28) at +0.75 eV.", "The rest of the states lies in shells that aren't named, such as most elements' outer s, or in no orbital, as between the atoms. At the Fermi level it is so large that the named shells are a poor description. Most metals' empty p shells aren't projected on, so their neighbours' counts and shares take in part of that weight."]}, "run_times": {"this_property": ["Our DFT code, r²SCAN single point with density of states (6 atoms, 8×8×8 k-mesh, 3,600-point k-mesh for the density of states): 26 s on 4 vCPUs (AMD EPYC)."]}}